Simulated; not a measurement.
{"formula": "In6TeO12", "space_group": "R-3", "property": "infrared spectrum", "method": {"name": "r²SCAN, from the harmonic vibrations at Γ and the Born charges", "program": "dft", "known_error": "In our tests of r²SCAN on 200 measured infrared and Raman lines of 41 crystals, half of the frequencies were within 1.6% and nine in ten within 7%, soft ones worst, but no intensity was compared with a measurement."}, "notes": ["By symmetry, the optical modes are 9Ag + 9Eg, seen in Raman spectra alone; and 9Au + 9Eu, seen in infrared spectra alone.", "The lines are at their harmonic, transverse frequencies. Stability away from Γ wasn't calculated. Intensities are areas, averaged over directions and for a mole of the formula as it's written. A relative one has the largest as 100, and is null where symmetry forbids the line. Brackets give the direction of the field that is absorbed. Only the main shares of the kinetic energy are given. A line with no motion named may still stretch bonds.", "The values leave out spin–orbit coupling.", "The remaining notes are on the crystal's structure and ground state.", "The gap of an oxide of Zn, Cd, In or tetravalent Sn in r²SCAN is often half the real one."], "values": {"infrared_active_lines": 18, "strongest_line_cm-1": 393, "its_intensity_km_per_mol": 2904, "total_intensity_km_per_mol": 12885, "highest_polar_longitudinal_frequency_cm-1": 699, "lines": [{"frequency_cm-1": 95, "symmetry": "Eg", "relative_intensity": null, "raman_active": true, "kinetic_energy": "In 92%"}, {"frequency_cm-1": 103, "symmetry": "Au (∥ c)", "relative_intensity": 2, "raman_active": false, "kinetic_energy": "In 94%"}, {"frequency_cm-1": 116, "symmetry": "Ag", "relative_intensity": null, "raman_active": true, "kinetic_energy": "In 69%, O 31%"}, {"frequency_cm-1": 121, "symmetry": "Eu (⊥ c)", "relative_intensity": 7, "raman_active": false, "kinetic_energy": "In 73%"}, {"frequency_cm-1": 128, "symmetry": "Ag", "relative_intensity": null, "raman_active": true, "kinetic_energy": "In 94%"}, {"frequency_cm-1": 146, "symmetry": "Eg", "relative_intensity": null, "raman_active": true, "kinetic_energy": "In 93%"}, {"frequency_cm-1": 160, "symmetry": "Eu (⊥ c)", "relative_intensity": 36, "raman_active": false, "kinetic_energy": "In 44%, O 41%"}, {"frequency_cm-1": 177, "symmetry": "Ag", "relative_intensity": null, "raman_active": true, "kinetic_energy": "In 83%, O 17%"}, {"frequency_cm-1": 185, "symmetry": "Au (∥ c)", "relative_intensity": 11, "raman_active": false, "kinetic_energy": "Te 58%, In 26%, O 16%"}, {"frequency_cm-1": 194, "symmetry": "Eu (⊥ c)", "relative_intensity": 9, "raman_active": false, "kinetic_energy": "In 87%"}, {"frequency_cm-1": 205, "symmetry": "Eg", "relative_intensity": null, "raman_active": true, "kinetic_energy": "O 61%, In 39%"}, {"frequency_cm-1": 214, "symmetry": "Au (∥ c)", "relative_intensity": 3, "raman_active": false, "kinetic_energy": "In 84%"}, {"frequency_cm-1": 222, "symmetry": "Ag", "relative_intensity": null, "raman_active": true, "kinetic_energy": "O 54%, In 46%"}, {"frequency_cm-1": 263, "symmetry": "Eg", "relative_intensity": null, "raman_active": true, "kinetic_energy": "In 61%, O 39%"}, {"frequency_cm-1": 275, "symmetry": "Eu (⊥ c)", "relative_intensity": 3, "raman_active": false, "kinetic_energy": "O 75%, Te 19%"}, {"frequency_cm-1": 278, "symmetry": "Au (∥ c)", "relative_intensity": 18, "raman_active": false, "kinetic_energy": "O 87%"}, {"frequency_cm-1": 331, "symmetry": "Au (∥ c)", "relative_intensity": 68, "raman_active": false, "kinetic_energy": "O 89%"}, {"frequency_cm-1": 332, "symmetry": "Eg", "relative_intensity": null, "raman_active": true, "kinetic_energy": "O 97%"}, {"frequency_cm-1": 337, "symmetry": "Ag", "relative_intensity": null, "raman_active": true, "kinetic_energy": "O 100%"}, {"frequency_cm-1": 365, "symmetry": "Eu (⊥ c)", "relative_intensity": 25, "raman_active": false, "kinetic_energy": "O 96%"}, {"frequency_cm-1": 393, "symmetry": "Eu (⊥ c)", "relative_intensity": 100, "raman_active": false, "kinetic_energy": "O 68%, Te 26%"}, {"frequency_cm-1": 414, "symmetry": "Eg", "relative_intensity": null, "raman_active": true, "kinetic_energy": "O 93%"}, {"frequency_cm-1": 434, "symmetry": "Au (∥ c)", "relative_intensity": 8, "raman_active": false, "kinetic_energy": "O 89%"}, {"frequency_cm-1": 448, "symmetry": "Au (∥ c)", "relative_intensity": 6, "raman_active": false, "kinetic_energy": "O 92%"}, {"frequency_cm-1": 457, "symmetry": "Eg", "relative_intensity": null, "raman_active": true, "kinetic_energy": "O 97%"}, {"frequency_cm-1": 461, "symmetry": "Ag", "relative_intensity": null, "raman_active": true, "kinetic_energy": "O 99%"}, {"frequency_cm-1": 497, "symmetry": "Ag", "relative_intensity": null, "raman_active": true, "kinetic_energy": "O 99%"}, {"frequency_cm-1": 510, "symmetry": "Eu (⊥ c)", "relative_intensity": 62, "raman_active": false, "kinetic_energy": "O 91%"}, {"frequency_cm-1": 551, "symmetry": "Au (∥ c)", "relative_intensity": 11, "raman_active": false, "kinetic_energy": "O 97%"}, {"frequency_cm-1": 573, "symmetry": "Eu (⊥ c)", "relative_intensity": 26, "raman_active": false, "kinetic_energy": "O 97%"}, {"frequency_cm-1": 589, "symmetry": "Eg", "relative_intensity": null, "raman_active": true, "kinetic_energy": "O 99%"}, {"frequency_cm-1": 623, "symmetry": "Ag", "relative_intensity": null, "raman_active": true, "kinetic_energy": "O 94%"}, {"frequency_cm-1": 636, "symmetry": "Au (∥ c)", "relative_intensity": 20, "raman_active": false, "kinetic_energy": "O 93%", "motion": "stretches Te–O"}, {"frequency_cm-1": 652, "symmetry": "Eu (⊥ c)", "relative_intensity": 30, "raman_active": false, "kinetic_energy": "O 94%", "motion": "stretches Te–O"}, {"frequency_cm-1": 676, "symmetry": "Eg", "relative_intensity": null, "raman_active": true, "kinetic_energy": "O 99%"}, {"frequency_cm-1": 725, "symmetry": "Ag", "relative_intensity": null, "raman_active": true, "kinetic_energy": "O 100%", "motion": "stretches Te–O"}]}, "structure": {"cell": {"a": 9.479, "c": 9.016}, "sites": [["In", "18f", 0.0361, 0.2507, 0.6447], ["Te", "3a", 0, 0, 0], ["O", "18f", 0.0221, 0.2207, 0.3962], ["O", "18f", 0.0272, 0.1839, 0.8842]], "relaxed_in": "r²SCAN", "starting_structure": "a calculated one from the Materials Project"}, "ground_state": {"method": "r²SCAN", "program": "dft", "energy_above_hull_meV_per_atom": 4, "magnetic_order": "none"}, "notes_on_the_results": {"notes": ["The Born charges, as means over directions and each element's atoms, are 3.43 for In, 5.18 for Te and −2.15 for O."]}, "run_times": {"this_property": ["r²SCAN DFPT Γ-point phonons, permittivity and Born charges with their ground state (19 atoms, 81 k-points, 81-point k-mesh for the density and further k-points of its own for the field's response): 58 s on 16 vCPUs (AMD EPYC)."]}}